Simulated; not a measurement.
{"formula": "CaLaAlO4", "space_group": "I4mm", "property": "infrared spectrum", "method": {"name": "r²SCAN, from the harmonic vibrations at Γ and the Born charges", "program": "dft", "known_error": "In our tests of r²SCAN on 200 measured infrared and Raman lines of 41 crystals, half of the frequencies were within 1.6% and nine in ten within 7%, soft ones worst, but no intensity was compared with a measurement."}, "notes": ["By symmetry, the optical modes are B1, seen in Raman spectra alone; and 5A1 + 6E, seen in both Raman and infrared spectra.", "Only a few kinds of bond are examined in naming a mode's motion, so it may also stretch others.", "The lines are at their harmonic, transverse frequencies. Stability away from Γ wasn't calculated. Intensities are areas, averaged over directions and for a mole of the formula as it's written. A relative one has the largest as 100, and is null where symmetry forbids the line. Brackets give the direction of the field that is absorbed. Only the main shares of the kinetic energy are given.", "The remaining notes are on the crystal's structure and ground state.", "The gap in r²SCAN is typically 20 to 30% too narrow, by our tests."], "values": {"infrared_active_lines": 11, "strongest_line_cm-1": 178, "its_intensity_km_per_mol": 1679, "total_intensity_km_per_mol": 5997, "highest_polar_longitudinal_frequency_cm-1": 778, "lines": [{"frequency_cm-1": 139, "symmetry": "E (⊥ c)", "relative_intensity": 0, "raman_active": true, "kinetic_energy": "Ca 57%, La 36%"}, {"frequency_cm-1": 178, "symmetry": "E (⊥ c)", "relative_intensity": 100, "raman_active": true, "kinetic_energy": "O 61%, Ca 21%"}, {"frequency_cm-1": 248, "symmetry": "A1 (∥ c)", "relative_intensity": 19, "raman_active": true, "kinetic_energy": "O 37%, Al 33%, La 27%"}, {"frequency_cm-1": 273, "symmetry": "A1 (∥ c)", "relative_intensity": 63, "raman_active": true, "kinetic_energy": "O 48%, Ca 41%"}, {"frequency_cm-1": 290, "symmetry": "E (⊥ c)", "relative_intensity": 10, "raman_active": true, "kinetic_energy": "O 96%"}, {"frequency_cm-1": 295, "symmetry": "E (⊥ c)", "relative_intensity": 3, "raman_active": true, "kinetic_energy": "O 83%"}, {"frequency_cm-1": 296, "symmetry": "A1 (∥ c)", "relative_intensity": 17, "raman_active": true, "kinetic_energy": "Ca 41%, O 26%, La 19%"}, {"frequency_cm-1": 332, "symmetry": "B1", "relative_intensity": null, "raman_active": true, "kinetic_energy": "O 100%"}, {"frequency_cm-1": 450, "symmetry": "E (⊥ c)", "relative_intensity": 78, "raman_active": true, "kinetic_energy": "Al 52%, O 47%"}, {"frequency_cm-1": 530, "symmetry": "A1 (∥ c)", "relative_intensity": 27, "raman_active": true, "kinetic_energy": "O 67%, Al 33%"}, {"frequency_cm-1": 614, "symmetry": "A1 (∥ c)", "relative_intensity": 7, "raman_active": true, "kinetic_energy": "O 99%"}, {"frequency_cm-1": 721, "symmetry": "E (⊥ c)", "relative_intensity": 34, "raman_active": true, "kinetic_energy": "O 84%, Al 16%", "motion": "stretches Al–O"}]}, "structure": {"cell": {"a": 3.701, "c": 12.346}, "sites": [["Ca", "2a", 0, 0, 0], ["La", "2a", 0, 0, 0.2844], ["Al", "2a", 0, 0, 0.6285], ["O", "2a", 0, 0, 0.4765], ["O", "2a", 0, 0, 0.8103], ["O", "4b", 0, 0.5, 0.1407]], "relaxed_in": "r²SCAN", "starting_structure": "a calculated one, made by putting other elements into a structure from the Materials Project or the Crystallography Open Database and relaxing it with the learned potential PET-OMat"}, "ground_state": {"method": "r²SCAN", "program": "dft", "energy_above_hull_meV_per_atom": 29, "magnetic_order": "none"}, "notes_on_the_results": {"notes": ["The Born charges, as means over directions and each element's atoms, are 2.48 for Ca, 4.05 for La, 2.98 for Al and −2.38 for O. A line's dipole needn't follow from the mean Born charges, since their principal values run from −3.31 to −1.89 for O."]}, "run_times": {"this_property": ["r²SCAN DFPT Γ-point phonons, permittivity and Born charges with their ground state (7 atoms, 100 k-points, further k-points of its own for the field's response): 18 s on 4 vCPUs (AMD EPYC 9R45)."]}}